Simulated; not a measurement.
{"formula": "Ir5Sn7", "space_group": "I4mm", "property": "Mössbauer parameters", "of": {"nucleus": "119Sn"}, "method": {"name": "r²SCAN", "program": "dft", "known_error": "In our tests its isomer shifts missed 27 measured ones by 0.12 mm/s on average, and its splittings were typically a quarter off, and too large for tin(II)."}, "notes": ["The parameters are for atoms at rest. The splitting has the sign of eQVzz, for the excited nucleus's tabulated quadrupole moment Q of −132 mb (Stone, IAEA, INDC(NDS)-0833, 2021). A site's number counts its element's sites in the structure's order.", "The isomer shift is against CaSnO₃ or SnO₂, from the density at the nucleus by a straight line that is fitted to measured shifts. How well it ranks similar crystals hasn't been tested.", "Spin–orbit coupling is left out, which can move the gradients at and beside Ir and Sn. In our tests it moved some heavy elements' by next to nothing, and Bi's in Bi₂Se₃ by over half.", "Where the asymmetry is near 1, the signs and Vzz's axis say little."], "structure": {"cell": {"a": 8.577, "c": 6.503}, "sites": [["Ir", "2a", 0, 0, 0], ["Ir", "8d", 0.2448, 0, 0.3243], ["Sn", "2a", 0, 0, 0.5998], ["Sn", "4b", 0, 0.5, 0.085], ["Sn", "8c", 0.2149, 0.2149, 0.9937]], "relaxed_in": "r²SCAN", "starting_structure": "a calculated one from the Materials Project"}, "values": {"sites": {"Sn1": {"isomer_shift_mm_per_s": 1.69, "quadrupole_splitting_mm_per_s": 1.7, "Vzz_1e21_V_per_m2": -20.6, "asymmetry": 0, "Vzz_axis": "along c (towards a neighbouring Ir)"}, "Sn2": {"isomer_shift_mm_per_s": 1.54, "quadrupole_splitting_mm_per_s": -0.51, "Vzz_1e21_V_per_m2": 5.45, "asymmetry": 0.94, "Vzz_axis": "at right angles to c"}, "Sn3": {"isomer_shift_mm_per_s": 1.7, "quadrupole_splitting_mm_per_s": 2.1, "Vzz_1e21_V_per_m2": -24.4, "asymmetry": 0.5, "Vzz_axis": "at 24° to its shortest bond (to Ir)"}}, "mean_isomer_shift_mm_per_s": 1.65}, "ground_state": {"method": "r²SCAN", "program": "dft", "energy_above_hull_meV_per_atom": 3, "magnetic_order": "none"}, "notes_on_the_results": {"notes": ["By Löwdin's projections, Sn1's valence shell holds 1.46 s and 2.70 p electrons, of which the p orbital along the axis of Vzz holds 1.04 electrons, and the two across it 0.83 each on average; Sn2's valence shell holds 1.34 s and 2.56 p electrons, of which the p orbital along the axis of Vzz holds 0.83 electrons, and the two across it 0.87 each on average; Sn3's valence shell holds 1.40 s and 2.57 p electrons, of which the p orbital along the axis of Vzz holds 1.03 electrons, and the two across it 0.77 each on average. These counts move charge from anions to cations, so they compare only between sites with like neighbours, and to about 0.03 electron. They can explain a change of tens of percent in a gradient, but no smaller one. In a few test crystals an s electron was worth about +3.6 mm/s of shift, and a p electron −0.4."]}, "run_times": {"this_property": ["r²SCAN single point with electric field gradients (12 atoms, 768 k-points): 19 s on 16 vCPUs (AMD EPYC).", "r²SCAN single point with electric field gradients (12 atoms, 360 k-points): 36 s on 4 vCPUs (Intel Xeon).", "r²SCAN single point (12 atoms, 360 k-points): 37 s on 4 vCPUs (AMD EPYC).", "Together these used 9.9 vCPU-minutes."]}}